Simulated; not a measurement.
{"formula": "CaAlSiN3", "space_group": "Cc", "property": "relaxed structure and ground state", "method": {"name": "B3LYP", "program": "dft", "in_general": "The crystal is relaxed with density functional theory in a plane-wave PAW code, using B3LYP, a hybrid functional that was fitted to molecules, with a fifth of exact exchange, with spin. DFT starts from a learned potential's guess (PET-MAD or PET-OMat) where that lies near the starting structure, and from the starting structure too where the guess goes far. A few collinear magnetic orders are tried wherever a moment survives, and the relaxation keeps the starting symmetry unless such an order lowers it. All this is at 0 K, for perfectly ordered crystals, without zero-point energy, spin–orbit coupling, a Hubbard U or long-range dispersion forces. Here r²SCAN relaxes each crystal first and searches its magnetic orders. B3LYP then relaxes it again on a coarser k-mesh, and its energy is corrected to the usual mesh by the change that r²SCAN shows between the two. In HSE06, where we tested it, that leaves an error of about 2 meV per atom in an insulator, and up to 20 in a metal. Where both functionals give a crystal no moments and a gap of over 0.15 eV, and r²SCAN shows that the coarser mesh displaces its structure, that is corrected in the same way.", "caveats": ["Al and Si are usually mixed on one site. Here they are ordered, in Cc."]}, "structure": {"cell": {"a": 9.882, "b": 5.674, "c": 5.063, "beta": 90.07}, "sites": [["Ca", "4a", 0, 0.186, 0], ["Al", "4a", 0.1761, 0.3411, 0.467], ["Si", "4a", 0.3277, 0.1568, 0.9723], ["N", "4a", -0.0055, 0.2528, 0.5077], ["N", "4a", 0.2157, 0.3595, 0.1038], ["N", "4a", 0.2925, 0.1163, 0.63]], "relaxed_in": "B3LYP", "starting_structure": "a guess, made by putting its elements into the structure of NaSi2N3 from the Materials Project", "before_relaxation": {"space_group": "Cc", "cell": {"a": 9.791, "b": 5.683, "c": 5.047, "beta": 90}, "sites": [["Ca", "4a", 0, 0.1641, 0], ["Al", "4a", 0.1707, 0.3461, 0.4715], ["Si", "4a", 0.3293, 0.1539, 0.9715], ["N", "4a", 0, 0.2733, 0.5141], ["N", "4a", 0.2191, 0.3747, 0.124], ["N", "4a", 0.2809, 0.1253, 0.624]]}}, "values": {"volume_Å3_per_atom": 11.83, "density_g_per_cm3": 3.21, "formation_energy_eV_per_atom": -1.462, "band_gap_eV": 5.14, "least_direct_gap_eV": 5.17, "magnetic_order": "none"}, "notes_on_the_results": {"notes": ["Relaxed CaAlSiN₃: space group Cc, 12 atoms in the primitive cell, 11.83 Å³ per atom, 3.21 g/cm³", "Neighbours: Ca has 5 N at 2.41 to 2.60 Å [1 more N at 3.18 Å]. Al has 4 N (3 at 1.88 and 1 at 1.91 Å) [AlN₄ tetrahedron, angles 105 to 114°]. Si has 4 N (2 at 1.73 and 2 at 1.78 Å) [SiN₄ tetrahedron, angles 106 to 113°]. N1 has 1 Si at 1.73 Å, 1 Al at 1.88 Å (Si–N–Al 145°) and 3 Ca (1 at 2.49, 1 at 2.52 and 1 at 2.60 Å). N2 has 1 Si at 1.73 Å, 2 Al at 1.88 Å and 1 Ca at 2.41 Å. N3 has 2 Si at 1.78 Å, 1 Al at 1.91 Å and 1 Ca at 2.43 Å. The shortest Ca–Al distance is 3.06 Å, Ca–Si 3.07 Å, Si–Si 3.09 Å, Al–Si 3.10 Å, Al–Al 3.11 Å and Ca–Ca 3.30 Å.", "Formation energy: −1.462 eV per atom, from fcc Ca (space group Fm-3m), fcc Al (space group Fm-3m), Si (space group Fd-3m) and N₂ molecules.", "Magnetism: no moments.", "r²SCAN had relaxed the crystal to 11.69 Å³ per atom.", "Band gap (B3LYP): 5.14 eV, indirect, from a point near k = (0, 0, 0.17) to Γ. At their nearest, the two edges' k-points lie 0.21 Å⁻¹ apart. The least direct gap is 5.17 eV, at Γ. On this structure r²SCAN's gap is 3.83 eV, and its least direct gap is 3.86 eV. Here k is in the reciprocal axes of the conventional cell."]}, "run_times": {"this_calculation": ["The learned potential PET-MAD, first guess at the structure, which DFT may not use (12 atoms): 11 s on 4 vCPUs (AMD EPYC).", "r²SCAN single point, 4 runs (12 atoms): from 4 s (24 k-points) to 17 s (256 k-points) on 4 vCPUs (AMD EPYC), summing to 43 s.", "r²SCAN relaxation (12 atoms, 72 k-points, 5 steps): 9 s on 4 vCPUs (AMD EPYC).", "B3LYP relaxation (12 atoms, 24 k-points, 6 steps): 18 s on 16 vCPUs (AMD EPYC).", "r²SCAN single point with band energies (12 atoms, 72 k-points, bands at 122 k-points): 15 s on 16 vCPUs (AMD EPYC).", "r²SCAN single point with band energies (12 atoms, 72 k-points, bands at 15 k-points): 10 s on 4 vCPUs (AMD EPYC).", "B3LYP single point with band energies (12 atoms, 36 k-points, bands at 1 k-point): 17 s on 16 vCPUs (Intel Xeon).", "Together these used 18 vCPU-minutes."]}}